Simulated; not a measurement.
{"formula": "WMo3", "space_group": "P4/mmm", "property": "surface energy and work function", "of": {"face": "(0 0 1)", "terminations": ["Mo, with Mo at 1.57 Å and W at 3.16 Å beneath it as cut", "Mo, with W at 1.58 Å beneath it as cut"]}, "method": {"name": "r²SCAN on a slab", "program": "dft", "known_error": "In our r²SCAN tests, work functions were 0.2 eV too low on average and up to 0.7 (37 faces of 16 crystals), and five elements' mean surface energies within 21% of measurement; compounds' are untested."}, "notes": ["The surface stress is rough: in our test on one face of a metal, it went from 0.8 to 1.9 N/m with the mesh and the thickness.", "The cut breaks 50.2 Mo–Mo (2.73 to 3.15 Å) and 10.0 W–Mo (3.16 Å) bonds per nm², for the two new faces together.", "The slab's two sides differ, so its energy and stress are their means, and any pair of numbers is in the order of the terminations.", "The slab is bare and stoichiometric. A learned potential (PET-OMat) chose its cut and starting positions, from which r²SCAN relaxed it, with its middle held. A reconstruction may have been missed, and no other thickness was tried.", "The values leave out spin–orbit coupling."], "values": {"mean_surface_energy_J_per_m2": 3.55, "work_function_eV": [3.77, 3.79], "mean_tensile_surface_stress_averaged_over_directions_N_per_m": 3.1, "outer_atoms_move_out_from_slab_middle_A": [{"Mo": -0.15}, {"Mo": -0.13}]}, "structure": {"cell": {"a": 3.155, "c": 6.31}, "sites": [["W", "1a", 0, 0, 0], ["Mo", "1b", 0, 0, 0.5], ["Mo", "2h", 0.5, 0.5, 0.2506]], "relaxed_in": "r²SCAN", "starting_structure": "a calculated one from the Alexandria database", "slab": {"atoms": 8, "thickness_A": 12.6, "surface_cell": {"a": 3.16, "b": 3.16, "gamma": 90.0}}}, "ground_state": {"method": "r²SCAN", "program": "dft", "energy_above_hull_meV_per_atom": 3, "magnetic_order": "none"}, "notes_on_the_results": {"notes": ["Another cut of this face gives 3.38 J/m²."]}, "run_times": {"this_property": ["The learned potential PET-OMat, first guess at the structure, which DFT may not use (4 atoms): 10 s on 4 vCPUs (AMD EPYC).", "The learned potential PET-OMat, screening and relaxations of candidate slabs, 4 runs (at most 112 atoms): from 20 s (1 face) to 72 s (14 faces) on 16 vCPUs, summing to 2.5 min.", "r²SCAN relaxation in a fixed cell, 4 runs (cell with vacuum): from 12 s (16 atoms, 81 k-points, 6 steps) to 59 s (40 atoms, 36 k-points, 5 steps) on 16 vCPUs, summing to 1.9 min.", "r²SCAN relaxation in a fixed cell (8 atoms, 144 k-points, cell with vacuum, 4 steps): 36 s on 4 vCPUs (Intel Xeon).", "r²SCAN single point, 3 runs (cell with vacuum): from 25 s (20 atoms, 162 k-points) to 43 s (28 atoms, 117 k-points) on 16 vCPUs, summing to 1.8 min.", "r²SCAN single point, 7 runs: from 34 s (4 atoms, 3,564 k-points) to 90 s (8 atoms, 1,890 k-points) on 4 vCPUs (Intel Xeon), summing to 6.8 min.", "Together these used 2.2 vCPU-hours.", "These runs were for 5 cuts of its faces together."]}}